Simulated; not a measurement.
{"formula": "Pb2ThF8", "space_group": "C2/m", "property": "relaxed structure and formation energy", "method": {"name": "r²SCAN+rVV10", "program": "our DFT code", "known_error": "On layered crystals in our tests, it missed measured formation enthalpies by 0.08 eV per atom and volumes by 1.9% on average; but in 131 F-rich crystals, r²SCAN+rVV10, mostly without a U, made every volume smaller than the measured one, by 6% on average. Its competing phases and elements may have used any of our builds. Put on one zero, their energies agreed within 0.13 meV per atom in nine of ten, but about one magnetic run in fifty ended in another state."}, "notes": ["A learned potential took the relaxation's first steps, and DFT finished it. No distortion of lower symmetry was looked for, except any that an order of spins or orbitals brings, so the crystal may be unstable against one.", "The values with spin–orbit coupling rest on a further run, with no atom moved. All the others leave it out. In our tests on ThN and ThTe, the coupling raised the formation energy by 0.01 eV per atom in our DFT code, but by 0.06 and 0.03 in VASP.", "The hull is built from a list of measured and predicted phases of these elements, in the same method. Most of those were relaxed by a learned potential and then loosely by DFT, which in a few left the potential's cell as it was.", "In our tests the cohesive energies of Th to Cm missed by up to 1 eV per atom.", "Without spin–orbit coupling, which lowers free atoms of Tl, Pb, Bi and Po, the cohesive energy is too high.", "A label such as F1 counts that element's sites, in the structure's order.", "The formation energy is relative to fcc Pb, fcc Th and F₂ molecules.", "Thorium has no stable isotope, so this crystal is radioactive.", "Without spin–orbit coupling, the gap in r²SCAN+rVV10 of a halide of Tl or Pb is typically about 10% too narrow.", "With spin–orbit coupling a gap in r²SCAN+rVV10 is usually too narrow, so it needn't be nearer the real one than the gap without."], "structure": {"cell": {"a": 14.52, "b": 4.099, "c": 5.787, "beta": 111.51}, "sites": [["Pb", "4i", 0.3162, 0, 0.3239], ["Th", "2a", 0, 0, 0], ["F", "4i", 0.0967, 0, 0.4104], ["F", "4i", 0.1501, 0, 0.9509], ["F", "4i", 0.2914, 0, 0.7032], ["F", "4i", 0.4823, 0, 0.1962]], "relaxed_in": "r²SCAN+rVV10", "before_relaxation": {"source": "a calculated one from the Alexandria database", "space_group": "C2/m", "cell": {"a": 14.981, "b": 4.144, "c": 5.944, "beta": 110.44}, "sites": [["Pb", "4i", 0.3154, 0, 0.3243], ["Th", "2a", 0, 0, 0], ["F", "4i", 0.0916, 0, 0.3968], ["F", "4i", 0.1499, 0, 0.9646], ["F", "4i", 0.2812, 0, 0.6856], ["F", "4i", 0.4775, 0, 0.1835]]}}, "values": {"formation_energy_eV_per_atom": -3.456, "energy_above_hull_meV_per_atom": 38, "cohesive_energy_eV_per_atom": 5.24, "band_gap_eV": 5.6, "gap_is_direct": false, "least_direct_gap_eV": 5.73, "density_g_per_cm3": 8.27, "volume_Å3_per_atom": 14.57, "magnetic_order": "none", "formation_energy_with_spin_orbit_eV_per_atom": -3.386, "band_gap_with_spin_orbit_eV": 5.14, "least_direct_gap_with_spin_orbit_eV": 5.27, "dimensions_of_bonding": 2, "is_polar": false, "nearest_neighbours_Å": {"Th–F": 2.27, "Pb–F": 2.35}, "neighbours": {"Pb": "9 F at 2.35 to 2.77 Å [1 more F at 3.21 Å]", "Th": "8 F (2 at 2.27, 2 at 2.30 and 4 at 2.40 Å) [ThF₈ cube]", "F1": "1 Th at 2.27 Å and 2 Pb at 2.60 Å", "F2": "1 Th at 2.30 Å and 3 Pb (1 at 2.58 and 2 at 2.75 Å)", "F3": "3 Pb (1 at 2.35 and 2 at 2.55 Å)", "F4": "2 Th at 2.40 Å (117° apart) and 1 Pb at 2.77 Å"}, "shortest_distances_of_other_pairs_Å": {"Pb–Pb": 3.86}, "lowest_mixture_of_other_formulas": [{"formula": "PbThF6", "space_group": "Pc", "share_of_atoms": 0.727, "formation_energy_eV_per_atom": -3.807, "structure_is_from": "our own calculations"}, {"formula": "PbF2", "space_group": "Pnma", "share_of_atoms": 0.273, "formation_energy_eV_per_atom": -2.591, "structure_is_from": "the Materials Project"}], "energy_above_that_mixture_meV_per_atom": 20}, "notes_on_the_results": {"notes": ["Through its 9 F, Pb shares faces with 2 Pb, edges with 4 Pb and 2 Th, and corners with 3 Th. Through its 8 F, Th shares edges with 4 Pb and 2 Th, and corners with 6 Pb.", "The strongest bonds, judged by their lengths, form layers, and the shortest contact between those is Pb–F at 2.75 Å. The longer bonds between the layers would make it count as three-dimensional if all were about 0.1 Å shorter, so calling it layered says little about how firmly the layers hold.", "The crystal lies 38 meV per atom above another structure of this formula, one from our own calculations in space group P-1. That structure has a formation energy of −3.494 eV per atom and 14.1 Å³ per atom, and is listed with 22 atoms in its primitive cell. On its own mesh of k-points, that structure's gap is 5.5 eV in r²SCAN+rVV10.", "The relaxed crystal is itself among the listed phases, one from Alexandria.", "No moments survive from a start with parallel spins.", "The band gap is indirect, from a point near k = (1, 0.4, −0.5) to a point near k = (1.34, 0, −0.38). The least direct gap lies at a point near k = (1.3, 0, −0.41). Here k is in the reciprocal axes of the conventional cell."]}, "run_times": {"relaxation_and_ground_state": ["The learned potential PET-MAD, first guess at the structure, which DFT may not use (11 atoms): 12 s on 4 vCPUs (AMD EPYC).", "Our DFT code, r²SCAN+rVV10 single point, 2 runs (11 atoms): 7 s (48 k-points) and 14 s (72 k-points, spin-polarised) on 4 vCPUs (Intel Xeon).", "Our DFT code, r²SCAN+rVV10 relaxation, 2 runs (11 atoms): 7 s (243 k-points, 2 steps) and 9 s (72 k-points, 9 steps) on 16 vCPUs (Intel Xeon).", "Our DFT code, r²SCAN+rVV10 single point with band energies (11 atoms, 64 k-points, bands at 112 k-points): 4 s on 16 vCPUs (AMD EPYC).", "Our DFT code, r²SCAN+rVV10 single point with band energies, 2 runs (11 atoms, 64 k-points): 10 s (bands at 33 k-points) and 11 s (bands at 46 k-points) on 4 vCPUs (Intel Xeon).", "Our DFT code, r²SCAN+rVV10+SOC single point with band energies, 2 runs (11 atoms, 48 k-points): 5 s (with a search for the band edges over many further k-points) and 10 s (bands at 14 k-points) on 16 vCPUs.", "Together these used 13 vCPU-minutes."]}}